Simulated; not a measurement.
{"formula": "BaNd2ZnO5", "space_group": "I4/mcm", "property": "relaxed structure and ground state", "method": {"name": "PBE+D3", "program": "our DFT code", "in_general": "The crystal is relaxed with density functional theory in our DFT code, a plane-wave PAW code, using PBE+D3, with spin. That is PBE, a GGA functional, with the D3(BJ) correction for dispersion forces. DFT starts from a learned potential's guess (PET-MAD or PET-OMat) where that lies near the starting structure, and from the starting structure too where the guess goes far. A few collinear magnetic orders are tried wherever a moment survives, and the relaxation keeps the starting symmetry unless such an order lowers it. All this is at 0 K, for perfectly ordered crystals, without zero-point energy, spin–orbit coupling or a Hubbard U.", "caveats": ["Holding 4f in the core can leave false steps in formation energy against La and Lu, which keep it in the valence. We haven't measured them in PBE+D3. A frozen 4f shell overstates the lanthanides' contraction. In our r²SCAN tests against measured cells, insulators' volumes were typically 2% too large with Pr or Nd and 1 to 2% too small with Dy to Tm, against 0.5% too large with Y, La or Lu.", "Our PAW files hold the 4f electrons of Nd in the core, as those of a trivalent ion, so its 4f moments and levels are left out unless a method treats that shell by name."]}, "notes": ["Nd is calculated as trivalent, with its 4f electrons held in the core, so their moment and levels are left out. Its PAW file is pslibrary's, regenerated by Quantum ESPRESSO 7.5's atomic code with an added f projector that was set by agreement with VASP.", "Holding 4f in the core can leave false steps in formation energy against La and Lu, which keep it in the valence. We haven't measured them in PBE+D3. A frozen 4f shell overstates the lanthanides' contraction. In our r²SCAN tests against measured cells, insulators' volumes were typically 2% too large with Pr or Nd and 1 to 2% too small with Dy to Tm, against 0.5% too large with Y, La or Lu."], "structure": {"cell": {"a": 6.762, "c": 11.583}, "sites": [["Ba", "4a", 0, 0, 0.25], ["Nd", "8h", 0.1726, 0.6726, 0], ["Zn", "4b", 0, 0.5, 0.25], ["O", "4c", 0, 0, 0], ["O", "16l", 0.1454, 0.6454, 0.3687]], "relaxed_in": "PBE+D3", "starting_structure": "a measured one from the Crystallography Open Database", "before_relaxation": {"space_group": "I4/mcm", "cell": {"a": 6.775, "c": 11.548}, "sites": [["Ba", "4a", 0, 0, 0.25], ["Nd", "8h", 0.174, 0.674, 0], ["Zn", "4b", 0, 0.5, 0.25], ["O", "4c", 0, 0, 0], ["O", "16l", 0.146, 0.646, 0.369]]}}, "values": {"volume_Å3_per_atom": 14.71, "density_g_per_cm3": 7.16, "formation_energy_eV_per_atom": -2.828, "band_gap_eV": 3.05, "least_direct_gap_eV": 3.24, "magnetic_order_without_4f_moments": "none"}, "measured": ["Measured at an unlisted temperature: a = 6.775 Å and c = 11.548 Å (Müller-Buschbaum and Sonne, Journal of the Less Common Metals, 1990; COD 2002509). The relaxed volume is 0.1% smaller. In the measured cell, the relaxed fractional coordinates put every atom within 0.02 Å of its measured place."], "notes_on_the_results": {"notes": ["Relaxed BaNd₂ZnO₅: space group I4/mcm, 18 atoms in the primitive cell, 14.71 Å³ per atom, 7.16 g/cm³", "Neighbours: Ba has 10 O (2 at 2.90 and 8 at 2.93 Å). Nd has 8 O (2 at 2.31, 2 at 2.50 and 4 at 2.64 Å). Zn has 4 O at 1.96 Å [ZnO₄ tetrahedron, angles 91 to 120°]. O1 has 4 Nd at 2.50 Å and 2 Ba at 2.90 Å. O2 has 1 Zn at 1.96 Å, 3 Nd (1 at 2.31 and 2 at 2.64 Å) and 2 Ba at 2.93 Å. The shortest Nd–Nd distance is 3.30 Å, Nd–Zn 3.33 Å, Ba–Zn 3.38 Å and Ba–Nd 3.83 Å.", "Formation energy: −2.828 eV per atom, from bcc Ba (space group Im-3m), double hcp Nd (space group P6_3/mmc), hcp Zn (space group P6_3/mmc) and O₂ molecules.", "Magnetism: no moments survive from a start with parallel spins. Nd's 4f moment is left out, since its 4f electrons are held in the core.", "Band gap (PBE+D3): 3.05 eV, indirect, from Γ to the zone-boundary point k = (0, 0, 1). The least direct gap is 3.24 eV, at the zone-boundary point k = (0, 0, 1). Here k is in the reciprocal axes of the conventional cell."]}, "run_times": {"this_calculation": ["The learned potential PET-OMat, first guess at the structure, which DFT may not use (18 atoms): 9 s on 4 vCPUs (AMD EPYC).", "Our DFT code, PBE+D3 single point, 2 runs (18 atoms): 6 s (144 k-points) and 8 s (32 k-points, spin-polarised) on 4 vCPUs (AMD EPYC).", "Our DFT code, PBE+D3 relaxation (18 atoms, 32 k-points, 7 steps): 20 s on 4 vCPUs (AMD EPYC).", "Our DFT code, PBE+D3 single point with band energies, 2 runs (18 atoms, 32 k-points): 5 s (bands at 12 k-points) and 9 s (bands at 42 k-points) on 4 vCPUs (AMD EPYC).", "s-dftd3, D3 dispersion energies at several volumes (18 atoms): 1 s on 4 vCPUs (Intel Xeon).", "Together these used 3.9 vCPU-minutes."]}}